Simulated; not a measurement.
{"formula": "CaLuCuSe2S", "space_group": "Cmcm", "property": "band gap", "method": {"name": "HSE06, without phonons or spin–orbit coupling, but for the values that name the coupling", "program": "dft", "known_error": "In our tests on 80 compounds of Cu or Ag, HSE06 missed the measured gap by 0.35 eV on average, and was usually too narrow."}, "notes": ["Coordinates of k are in the reciprocal axes of the conventional cell."], "structure": {"cell": {"a": 3.917, "b": 12.984, "c": 10.095}, "sites": [["Ca", "4c", 0, 0.2581, 0.25], ["Lu", "4a", 0, 0, 0], ["Cu", "4c", 0, 0.5212, 0.25], ["Se", "8f", 0, 0.3564, 0.567], ["S", "4c", 0, 0.9208, 0.25]], "relaxed_in": "r²SCAN", "starting_structure": "a calculated one from the Open Quantum Materials Database"}, "values": {"band_gap_eV": 1.93, "gap_type": "indirect", "valence_top_at": "Γ", "conduction_bottom_at": "zone-boundary point k = (0, 1, 0)", "least_direct_gap_eV": 2.32, "least_direct_gap_at": "zone-boundary point k = (0, 1, 0)", "band_gap_with_spin_orbit_eV": 1.89}, "ground_state": {"method": "r²SCAN", "program": "dft", "energy_above_hull_meV_per_atom": 1, "band_gap_eV": 1.38, "magnetic_order": "none"}, "notes_on_the_results": {"notes": ["The gap with spin–orbit coupling is HSE06's, less the 0.04 eV that the coupling takes from the gap in r²SCAN on this structure."]}, "run_times": {"this_property": ["HSE06 single point with band energies (12 atoms, 81 k-points, bands at 4 k-points): 30 s on 16 vCPUs (AMD EPYC).", "r²SCAN+SOC single point with band energies (12 atoms, 48 k-points, with a search for the band edges over many further k-points): 19 s on 16 vCPUs (AMD EPYC).", "Together these used 13 vCPU-minutes.", "Of these, the runs added for a study of the band edges with spin–orbit coupling (methods run: r²SCAN+SOC) used 5.1 vCPU-minutes.", "A calculation may also rest on runs that weren't added for it."]}}